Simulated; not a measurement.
{"formula": "Ba2SrPd4Sn3", "space_group": "P-4m2", "property": "Bader charges", "method": {"name": "r²SCAN, with Bader's analysis of the density", "program": "our DFT code", "known_error": "In our tests on over 100 crystals, our DFT code's and VASP's mean charges of an element differed by 0.01 e in the median, and by about 0.3 e at most, in perchlorates, where our DFT code's match a calculation with all the electrons."}, "notes": ["Sites are numbered by element in the order of the structure's list, and are given only where an element's atoms differ by 0.05 e or more.", "A Bader charge is not an oxidation state: in a salt it's usually smaller, and in an alloy it also counts how the atoms share the space.", "Our own script averages the atoms' charges, and gives any maximum of the density on a bond between two like atoms of a non-metal or metalloid to those atoms.", "Electrons between the atoms, as in an electride, count as an atom's unless the density has a maximum there.", "The values leave out spin–orbit coupling."], "values": {"mean_charges_e": {"Ba": 1.27, "Sr": 1.27, "Pd": -0.9, "Sn": -0.08}, "charges_of_unlike_sites_e": {"Pd1": -0.73, "Pd2": -0.76, "Pd3": -1.05, "Sn1": -0.53, "Sn2": 0.15}, "mean_basin_volumes_Å3": {"Ba": 27.6, "Sr": 18.9, "Pd": 26.2, "Sn": 26.9}}, "structure": {"cell": {"a": 4.809, "c": 11.219}, "sites": [["Ba", "2g", 0, 0.5, 0.2685], ["Sr", "1a", 0, 0, 0], ["Pd", "1c", 0.5, 0.5, 0.5], ["Pd", "1d", 0, 0, 0.5], ["Pd", "2g", 0, 0.5, 0.851], ["Sn", "1b", 0.5, 0.5, 0], ["Sn", "2g", 0, 0.5, 0.6114]], "relaxed_in": "r²SCAN", "starting_structure": "a calculated one from the Alexandria database"}, "ground_state": {"method": "r²SCAN", "program": "our DFT code", "energy_above_hull_meV_per_atom": 62, "magnetic_order": "none"}, "run_times": {"this_property": ["Our DFT code, r²SCAN single point with Bader charges (10 atoms, 384 k-points): 39 s on 4 vCPUs (AMD EPYC)."]}}